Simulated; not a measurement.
{"formula": "CeTe2", "space_group": "P4/nmm", "property": "magnetic ground state among collinear orders", "method": {"name": "r²SCAN+rVV10", "program": "dft", "known_error": "On compounds of Ce, Yb and the actinides in our tests, it told rightly whether a magnet has a net moment or is an antiferromagnet in 29 of 41, and gave moments to 30 of 43 that have no magnetic order."}, "notes": ["The moments are spins alone, and a site's is that within a sphere whose radius is about 0.4 of its atom's shortest bond.", "The values with spin–orbit coupling rest on a further run, with no atom moved and the spins started along c. All the others leave it out. A small change in Ce's spin doesn't show that the coupling matters little.", "r²SCAN leaves the 4f electron of trivalent Ce at the Fermi level, which can make an insulator a metal. A partly filled 4f shell has several states in r²SCAN, and a calculation can end in one that is up to 0.1 eV per atom above the lowest.", "r²SCAN+rVV10 can give a metal moments that are too large, or that the real one lacks, and can choose the wrong order.", "The moment on Ce is the spin alone, without the orbital moment, which opposes the spin and is usually larger."], "caution": "Some of these results are doubtful; see the notes after them.", "structure": {"origin_choice": 2, "cell": {"a": 4.512, "c": 9.147}, "sites": [["Ce", "2c", 0.25, 0.25, 0.2732], ["Te", "2a", 0.75, 0.25, 0], ["Te", "2c", 0.25, 0.25, 0.6331]], "relaxed_in": "r²SCAN+rVV10", "starting_structure": "a calculated one from the Materials Project"}, "values": {"magnetic_order": "antiferromagnetic", "kind_of_order_is_decided_in_this_method": false, "net_moment_μB_per_formula_unit": 0.0, "site_moments_μB": {"Ce": [1.03, -1.03]}, "with_spin_orbit": {"sizes_of_spin_moments_μB": {"Ce": 1.02}}, "without_it_on_the_same_k_points": {"sizes_of_spin_moments_μB": {"Ce": 1.03}}, "list_of_orders_from_another_structure_or_filling": [{"order": "spins opposed in all of the Ce–Ce pairs at 4.52 Å, half at 5.22 Å, half at 5.91 Å and none at 6.40 Å", "energy_meV_per_magnetic_atom": -184}, {"order": "spins opposed in half of the Ce–Ce pairs at 4.52 Å, half at 5.22 Å, half at 5.91 Å and all at 6.40 Å", "energy_meV_per_magnetic_atom": -81}, {"order": "parallel spins", "energy_meV_per_magnetic_atom": 0}, {"order": "spins opposed in none of the Ce–Ce pairs at 4.52 Å, none at 5.22 Å, all at 5.91 Å and none at 6.40 Å", "energy_meV_per_magnetic_atom": 3.0}, {"order": "the ground state's order (spins opposed in none of the Ce–Ce pairs at 4.52 Å, all at 5.22 Å, all at 5.91 Å and none at 6.40 Å)", "energy_meV_per_magnetic_atom": 9.1}]}, "measured": ["The measured magnetic order is antiferromagnetic, in a down-up-up-down pattern along c, by neutron diffraction, at low temperature (quoted by Liu et al., arXiv:2210.07507, 2022).", "A real order can be non-collinear, or repeat over a longer distance than any of the few arrangements that are calculated."], "ground_state": {"method": "r²SCAN+rVV10", "program": "dft", "energy_above_hull_meV_per_atom": 6}, "notes_on_the_results": {"notes": ["By their coarse meshes of k-points, the list's energies can be several meV off.", "The magnetic order is undecided, since the lowest states are too close to rank with confidence. One of them has a net moment of 1.0 μB per formula unit, and the values are for another. Spins are parallel out to 4.51 Å, and opposed in all of the Ce–Ce pairs at 5.23 Å and in all at 5.93 Å. The spins form alternating (001) layers, 4.2 to 5.0 Å apart. The pairs that Te bridges at over 140° are Ce–Te–Ce at 6.38 Å (150°), all parallel.", "This is the lowest state found from seven collinear starts. The list's distances and energies, per Ce, are from rougher runs with fewer k-points, on the structure to which parallel spins first relaxed. With the two compared states relaxed and with the full k-points, this state lies 0.1 meV per Ce below parallel spins. The order that is lowest in the list ends 1.2 meV per Ce above this one. The list leaves out further states, from +4.7 up.", "Parallel spins gain 189 meV per Ce by a distortion that changes the crystal's symmetry, to which an opposed order led, and the comparison allows for that. Much of that gain may come from another filling of the f orbitals, and not from the atoms' moves.", "A distortion to a lower symmetry strains the crystal by up to 0.8%, which is averaged out in the structure that is given. Before that averaging, Ce has 9 Te at 3.28 to 3.37 Å.", "The list is from before parallel spins gained 189 meV per Ce, so its differences hold much of that gain, and aren't couplings of the spins."]}}